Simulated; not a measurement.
{"formula": "CsAcGeS4", "space_group": "P2_1/m", "property": "orbital make-up of the electronic states", "method": {"name": "r²SCAN+rVV10, with Löwdin's projections of the states", "program": "our DFT code", "known_error": "In our tests on 61 crystals, our DFT code and VASP agreed within 0.05 eV on a centre and 1 point on a share nine times in ten, but another choice of orbitals often changes a share by 10 to 60% of itself, and typically moves a centre by 0.1 eV, or by 0.3 for an early metal's d and 0.7 for a metal's p."}, "notes": ["Our DFT code projects the states on free atoms' orbitals, made orthogonal by Löwdin's method, and our own script averages over energy, so counts and shares are approximate.", "A shell's centre is the mean energy of the middle 80% of its filled states, over all its element's atoms, and its marks are the means around their 10% and 90% points. Its count includes its share of the bonds, so a formally empty shell has one too.", "Energies are from the valence-band top, and states are counted down to −12 eV, or −17 for Cs 5p, Ac 6d, Ge 4s, Ge 4p and S 3p. A shell may have gaps between its marks, so its centre is a mean and needn't be a level. Weight in a distant band can pull a mark far out, and the centre too.", "The shares of the highest filled and the lowest empty state are means over any states that are degenerate with them. Those within 0.3 eV can differ, since a flatter band nearby can outweigh that state.", "The rest of the states lies in shells that aren't named, such as most elements' outer s, or in no orbital, as between the atoms. Most metals' empty p shells aren't projected on, so their neighbours' counts and shares take in part of that weight.", "The empty d shell of Cs isn't projected on, so the other atoms' shares take in part of that weight.", "The d shell of Ac is wide enough to take in part of the neighbours' states, so its weight in the filled states can be too high.", "The f shell of Ac is empty in the free atom, so its count is mixed in from other states, and its weight in the filled states depends much on the projection.", "These states are calculated without spin–orbit coupling, which would split Cs 5p.", "The remaining notes are on the crystal's structure and ground state.", "The gap in r²SCAN+rVV10 is typically 20 to 30% too narrow, by our tests."], "structure": {"cell": {"a": 6.736, "b": 6.817, "c": 9.495, "beta": 108.73}, "sites": [["Cs", "2e", 0.2213, 0.25, 0.4331], ["Ac", "2e", 0.2642, 0.25, 0.9515], ["Ge", "2e", 0.6985, 0.25, 0.8153], ["S", "2e", 0.8862, 0.25, 0.0569], ["S", "2e", 0.8949, 0.25, 0.6717], ["S", "4f", 0.4858, 0.5055, 0.7807]], "relaxed_in": "r²SCAN+rVV10", "starting_structure": "a calculated one from the Alexandria database"}, "values": {"filled_shells": {"Cs 5p": {"electrons_per_atom": 6.0, "centre_eV": -7.37, "lower_mark_eV": -7.5, "upper_mark_eV": -7.0}, "Ac 6d": {"electrons_per_atom": 1.7, "centre_eV": null, "lower_mark_eV": null, "upper_mark_eV": -0.9}, "Ac 5f": {"electrons_per_atom": 0.5, "centre_eV": -2.94, "lower_mark_eV": -11.3, "upper_mark_eV": -0.5}, "Ge 4s": {"electrons_per_atom": 1.1, "centre_eV": -9.61, "lower_mark_eV": -14.2, "upper_mark_eV": -6.4}, "Ge 4p": {"electrons_per_atom": 2.2, "centre_eV": null, "lower_mark_eV": null, "upper_mark_eV": -2.8}, "S 3p": {"electrons_per_atom": 4.7, "centre_eV": -1.66, "lower_mark_eV": -4.3, "upper_mark_eV": -0.5}}, "shares_within_0.3_eV_of_the_valence_band_top_percent": {"S 3p": 93, "Ac 5f": 2, "Ac 6d": 1, "the rest": 3}, "shares_within_0.3_eV_of_the_conduction_band_bottom_percent": {"Ac 6d": 32, "Ge 4s": 27, "S 3p": 26, "Ac 5f": 2, "Ge 4p": 1, "the rest": 11}, "shares_of_the_highest_filled_state_percent": {"S 3p": 94, "Ac 6d": 2, "Ac 5f": 1, "the rest": 3}, "shares_of_the_lowest_empty_state_percent": {"Ac 6d": 32, "Ge 4s": 28, "S 3p": 27, "Ac 5f": 2, "Ge 4p": 1, "the rest": 11}}, "ground_state": {"method": "r²SCAN+rVV10", "program": "our DFT code", "energy_above_hull_meV_per_atom": 0, "magnetic_order": "none"}, "notes_on_the_results": {"notes": ["Part of Ac 6d lies far down, among the s bands, which pull its lower mark down to −12.1 eV, and can pull its centre too, which comes out at −3.63 eV, so neither is given as a value.", "Part of Ge 4p lies far down, among the s bands, which pull its lower mark down to −12.1 eV, and can pull its centre too, which comes out at −5.96 eV, so neither is given as a value.", "The highest energy at which Cs 5p holds most of the states is −7.18 eV, and the next band begins 0.30 eV above that."]}, "run_times": {"this_property": ["Our DFT code, r²SCAN+rVV10 single point with density of states (14 atoms, 48 k-points, 504-point k-mesh for the density of states): 44 s on 16 vCPUs (AMD EPYC)."]}}